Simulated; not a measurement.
{"formula": "NiO2", "space_group": "P-3m1", "property": "self-trapping of a carrier as a small polaron", "of": {"carrier": "electron"}, "method": {"name": "r²SCAN+rVV10 supercell at one k-point, searched from several distortions in PBEsol, with the carrier's self-interaction avoided by taking its energy from an orbital of the distorted, neutral cell and its forces from a run with a twentieth of it", "program": "VASP 6.6.1, with our DFT code for the permittivities", "known_error": "In 34 cases in oxides and halides, of which only three were free holes, it agreed with measurement on whether a carrier traps itself."}, "notes": ["A starting distortion around a single atom was calculated for Ni, and for no other element. The ions of Ni are kept low-spin, and the method hasn't been tested on them.", "The remaining notes are on the crystal's structure and ground state.", "The gap in r²SCAN+rVV10 is typically 20 to 30% too narrow, by our tests."], "values": {"trapping_energy_eV": 0.0}, "structure": {"cell": {"a": 2.772, "c": 4.335}, "sites": [["Ni", "1a", 0, 0, 0], ["O", "2d", "1/3", "2/3", 0.2168]], "relaxed_in": "r²SCAN+rVV10", "starting_structure": "a calculated one from the Materials Project"}, "ground_state": {"method": "r²SCAN+rVV10", "program": "our DFT code", "energy_above_hull_meV_per_atom": 19, "magnetic_order": "none"}, "notes_on_the_results": {"notes": ["The supercell has 72 atoms, and its images lie 9.6 Å apart. In that cell, at one mean-value k-point, away from Γ, VASP relaxed two starting distortions with PBEsol, in which none bound the electron, and then the likeliest of them with r²SCAN+rVV10. In r²SCAN+rVV10, at that k-point, the undistorted cell's lowest empty orbital is 67% on Ni and 33% on O, counting only what lies within spheres about the atoms, which would miss much of it if it is s-like.", "No self-trapped electron was found. From the likeliest starting structure it spread too far to count as localised in both functionals, even when the forces that it exerts on the atoms were artificially increased. So the trapping energy is given as 0. A large polaron, wider than the cell, isn't ruled out."]}, "run_times": {"this_property": ["Our DFT code, r²SCAN single point, 2 runs (3 atoms): 4 s (384 k-points) and 4 s (1,521 k-points) on 4 vCPUs (AMD EPYC).", "Our DFT code, r²SCAN single point with band energies, 2 runs (3 atoms, 384 k-points): 4 s (bands at 256 k-points) and 4 s (bands at 31 k-points) on 4 vCPUs (AMD EPYC).", "Our DFT code, r²SCAN DFPT Γ-point phonons, permittivity and Born charges with their ground state (3 atoms, 847 k-points, further k-points of its own for the field's response): 17 s on 4 vCPUs (AMD EPYC).", "pydefect, finite-size charge corrections: 2 s on 4 vCPUs (AMD EPYC)."]}}